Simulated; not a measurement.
{"series": "A molecule parts over two of the surface's atoms (the proton's relay: none; the surface: bare monoclinic HfO₂(-111); the atoms to which its halves are drawn: Hf and O)", "what_changes": "the etchant", "about": "These values are gathered from the members' own records, and the series may have further members that aren't given here. A pair of members is compared in the methods that have both. The methods disagree on it if two put it in opposite orders, each by more than any stated margin, and it's otherwise too close to tell if one is within that margin. Signs are counted likewise. A percentage is null where the mean size is within the margin. Agreement between methods doesn't show that they're right.", "quantities": [{"quantity": "the largest rise on the whole way from the reactants to the products, any desorption included, in eV", "methods_and_checks": ["Plane-wave PAW DFT on slabs in the DFT code, with no zero-point terms. A learned potential proposed the structures, r²SCAN+rVV10 converged them, and any other method is a single point on those. This sort of step hasn't been checked against measurements. Where 17 saddles from the same search were set against experiments, mostly for small molecules on silicon and metals, r²SCAN+rVV10's energy from the gas was off by 0.38 eV on average (70% of their mean size), and too low in 16. RPBE has no dispersion term, so can put a state that dispersion binds, as it does a large adsorbed molecule, far too high. The methods' agreement is therefore also counted without it."], "members": [{"member": "HBr", "note": "No saddle was found.", "r²SCAN+rVV10": 0.0}, {"member": "HCl", "note": "No saddle was found.", "r²SCAN+rVV10": 0.0}, {"member": "HF", "note": "A path with no barrier was found. The rise from the adsorbed complex is unknown."}]}, {"quantity": "the reaction energy, in eV", "methods_and_checks": ["Plane-wave PAW DFT on slabs in the DFT code, with no zero-point terms. A learned potential proposed the structures, r²SCAN+rVV10 converged them, and any other method is a single point on those. This sort of step hasn't been checked against measurements. Where 17 saddles from the same search were set against experiments, mostly for small molecules on silicon and metals, r²SCAN+rVV10's energy from the gas was off by 0.38 eV on average (70% of their mean size), and too low in 16. RPBE has no dispersion term, so can put a state that dispersion binds, as it does a large adsorbed molecule, far too high. The methods' agreement is therefore also counted without it."], "members": [{"member": "HBr", "note": "Its path ends as Br (on 1 Hf) + H (on 1 O).", "r²SCAN+rVV10": -2.24, "HSE06-D3(BJ)": -2.35, "rev-vdW-DF2": -1.93, "RPBE": -1.31, "ωB97M-V": -2.3}, {"member": "HCl", "note": "Its path ends as Cl (on 1 Hf) + H (on 1 O).", "r²SCAN+rVV10": -2.16, "HSE06-D3(BJ)": -2.22, "rev-vdW-DF2": -1.88, "RPBE": -1.29, "ωB97M-V": -2.22}, {"member": "HF", "note": "Its path ends as F (on 1 Hf) + H (on 1 O).", "r²SCAN+rVV10": -2.23, "HSE06-D3(BJ)": -2.11, "rev-vdW-DF2": -1.96, "RPBE": -1.48, "ωB97M-V": -2.23}], "agreement": {"margin": 0.03, "all methods but RPBE": {"on_each_member's_sign": {"agree": 3, "disagree": 0}, "on_each_pair's_order": {"agree": 1, "disagree": 1, "too_close_to_tell": 1}}, "all methods": {"on_each_member's_sign": {"agree": 3, "disagree": 0}, "on_each_pair's_order": {"agree": 0, "disagree": 2, "too_close_to_tell": 1}}, "HSE06-D3(BJ) against r²SCAN+rVV10": {"on_each_member's_sign": {"agree": 3, "disagree": 0}, "on_each_pair's_order": {"agree": 1, "disagree": 1, "too_close_to_tell": 1}, "mean_difference": -0.0167, "mean_absolute_difference_as_percent_of_the_mean_size": 4.4, "mean_absolute_difference_in_changes_between_members_as_percent_of_their_mean_size": 287.5}, "rev-vdW-DF2 against r²SCAN+rVV10": {"on_each_member's_sign": {"agree": 3, "disagree": 0}, "on_each_pair's_order": {"agree": 2, "disagree": 0, "too_close_to_tell": 1}, "mean_difference": 0.287, "mean_absolute_difference_as_percent_of_the_mean_size": 13.0, "mean_absolute_difference_in_changes_between_members_as_percent_of_their_mean_size": 50.0}, "ωB97M-V against r²SCAN+rVV10": {"on_each_member's_sign": {"agree": 3, "disagree": 0}, "on_each_pair's_order": {"agree": 1, "disagree": 0, "too_close_to_tell": 2}, "mean_difference": -0.04, "mean_absolute_difference_as_percent_of_the_mean_size": 1.8, "mean_absolute_difference_in_changes_between_members_as_percent_of_their_mean_size": 75.0}, "RPBE against r²SCAN+rVV10": {"on_each_member's_sign": {"agree": 3, "disagree": 0}, "on_each_pair's_order": {"agree": 1, "disagree": 0, "too_close_to_tell": 2}, "mean_difference": 0.85, "mean_absolute_difference_as_percent_of_the_mean_size": 38.5, "mean_absolute_difference_in_changes_between_members_as_percent_of_their_mean_size": 225.0}}}]}